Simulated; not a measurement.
{"formula": "RbAg5S3", "space_group": "P-62c", "property": "Bader charges", "method": {"name": "r²SCAN, with Bader's analysis of the density", "program": "our DFT code", "known_error": "In our tests on over 100 crystals, our DFT code's and VASP's mean charges of an element differed by 0.01 e in the median, and by about 0.3 e at most, in perchlorates, where our DFT code's match a calculation with all the electrons."}, "notes": ["A Bader charge is not an oxidation state: in a salt it's usually smaller, and in an alloy it also counts how the atoms share the space.", "Our own script averages the atoms' charges, and gives any maximum of the density on a bond between two like atoms of a non-metal or metalloid to those atoms.", "The remaining notes are on the crystal's structure and ground state.", "r²SCAN puts Cu's and Ag's filled d levels too high, so such a compound's gap is typically 0.6 to 1.1 eV too narrow, and can close."], "caution": "The crystal's structure or ground state is in some doubt; see the notes after the results.", "values": {"mean_charges_e": {"Rb": 0.82, "Ag": 0.31, "S": -0.79}, "mean_basin_volumes_Å3": {"Rb": 26.5, "Ag": 21.5, "S": 26.1}}, "structure": {"cell": {"a": 13.515, "c": 8.055}, "sites": [["Rb", "2a", 0, 0, 0], ["Rb", "4f", "1/3", "2/3", 0.0008], ["Ag", "6g", 0.4695, 0, 0], ["Ag", "6h", 0.3033, 0.0049, 0.25], ["Ag", "6h", 0.3616, 0.3623, 0.25], ["Ag", "12i", 0.1512, 0.8181, 0.0003], ["S", "6h", 0.0898, 0.8665, 0.25], ["S", "6h", 0.11, 0.5322, 0.25], ["S", "6h", 0.442, 0.2211, 0.25]], "relaxed_in": "r²SCAN", "starting_structure": "a measured one from the Crystallography Open Database"}, "ground_state": {"method": "r²SCAN", "program": "our DFT code", "energy_above_hull_meV_per_atom": 0, "magnetic_order": "none"}, "notes_on_the_results": {"notes": ["The remaining notes are on the crystal's structure and ground state.", "Learned potentials relaxed some other structures of this formula and put them higher, and DFT didn't calculate them, so one may still be lower."]}, "run_times": {"this_property": ["Our DFT code, r²SCAN single point with Bader charges (54 atoms, 45 k-points): 2.0 min on 16 vCPUs (Intel Xeon)."]}}